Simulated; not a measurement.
{"formula": "Ta2Ru5P", "space_group": "Pbam", "property": "optical response and colour of a metal", "method": {"name": "r²SCAN", "program": "dft", "known_error": "In our tests on 21 metals, its reflectance near 633 nm missed the measured one by 4 percentage points in the median, but by 19 to 28 in copper, TiN and AuAl₂, and in an earlier test by 38 in VN."}, "notes": ["The spectrum is that of independent particles, without local fields or spin–orbit coupling. The free electrons' damping isn't calculated, but taken as 0.1 eV. The transitions between bands are smeared by 0.1 eV, and their lifetimes, which would smooth peaks and dips, are left out.", "A reflectance is a flat surface's at normal incidence, and the colour is that of its mirror reflection in daylight. They and ε are means over polarisations. The film is free-standing and has that mean ε, and the sunlight is AM1.5G. The sphere is far smaller than the wavelength, and a value for a range is a mean over photon energy.", "The lowest plasmon is taken as the first energy at which ε₁ rises through zero with an ε₂ under 2, or under 5 if that zero is sharp. The strongest peak of energy loss can lie far higher. Over 8 eV ε₁ often grazes zero, so the plasmon can be many eV wide, and another zero could have counted. Its energy hasn't been tested against measurement."], "structure": {"cell": {"a": 5.403, "b": 10.47, "c": 4.007}, "sites": [["Ta", "4g", 0.1591, 0.1429, 0], ["Ru", "2b", 0, 0, 0.5], ["Ru", "4g", 0.1704, 0.3975, 0], ["Ru", "4h", 0.0895, 0.7433, 0.5], ["P", "2d", 0, 0.5, 0.5]], "relaxed_in": "r²SCAN", "starting_structure": "a guess, made by putting other elements into another crystal's structure, and relaxing or resizing it with learned potentials"}, "values": {"unscreened_plasma_energy_of_free_electrons_eV": 2.78, "least_unscreened_plasma_energy_over_polarisations_eV": 2.39, "polarisation_of_plasmon_and_onset": "along a", "lowest_plasmon_eV": 17.5, "interband_onset_eV": null, "reflectance_percent": {"450 nm": 56, "550 nm": 52, "633 nm": 53, "650 nm": 53}, "permittivity_at_633_nm": {"ε1": 18, "ε2": 26}, "interband_ε2": {"0.5 eV": 63, "0.75 eV": 42, "1 eV": 27, "1.25 eV": 29, "1.5 eV": 30, "2 eV": 26, "3 eV": 33, "5 eV": 18}, "colour_CIELAB": {"L*": 78, "a*": 1, "b*": -3, "C*": 3}, "sunlight_absorbed_by_an_opaque_piece_percent": 44, "daylight_through_a_10_nm_film_percent": 15, "width_of_hyperbolic_range_eV": 0.0, "absorption_of_a_small_sphere_in_water_um2_per_um3": {"400 to 700 nm": 6.1, "700 to 1350 nm": 3.3}, "mean_interband_ε2_from_800_to_2500_nm": 36}, "ground_state": {"method": "r²SCAN", "program": "dft", "energy_above_hull_meV_per_atom": 0, "magnetic_order": "none"}, "notes_on_the_results": {"notes": ["The free electrons' plasma energy is 2.78 eV (3.1 along a, 2.4 along b and 2.8 along c). The plasmon is given for light polarised along a, where the crystal conducts best. That polarisation's ε₁ first rises through zero at 0.27 eV, but with an ε₂ of 106 that is too damped to count as a plasmon. The lowest zero that is sharp, or has little loss, is the plasmon at 17.50 eV.", "Up to 8 eV, the mean ε₂ of the transitions between bands has local peaks of 63 at 0.5 eV and 34 at 3.2 eV. For light polarised along a, the ε₂ of the transitions between bands is already over 1 at 0.3 eV, the lowest energy that is looked at, so no onset is given. A clear window, in which it stays under 1 just above the plasmon, is looked for only where the plasmon lies under 5 eV.", "Between 0.5 and 5 eV, a small sphere of it in water absorbs with its most prominent peak at 1.04 eV, where its cross-section for each volume is 3.1 μm² per μm³ and ε is 3.2 + 20i for the polarisation that absorbs most. By 5 eV that cross-section has risen further, to 28. The sphere's plasmon needs ε₁ near −3.5 and a small ε₂.", "From 0.49 eV to 1.00 eV, ε₁ is negative for one polarisation and positive for another, and that is the widest of several such stretches. But to count as hyperbolic it has to be larger in size than ε₂ in both, and no such range is 0.05 eV wide. Within that stretch it comes nearest at 0.76 eV, where ε is −22 + 45i along a, 16 + 52i along b and 32 + 32i along c."]}, "run_times": {"this_property": ["r²SCAN single point with independent-particle optics (16 atoms, 252 k-points, 126-point k-mesh for the optics, 252 bands, k·p interpolation between the k-points): 2.2 min on 4 vCPUs (AMD EPYC)."]}}